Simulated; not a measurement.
{"formula": "Sr3AgAu2", "space_group": "Cmmm", "property": "relaxed structure and formation energy", "method": {"name": "r²SCAN", "program": "dft", "known_error": "On alloys and other crystals with few anions or none in our tests, it missed measured formation enthalpies by 0.05 eV per atom and volumes by 1.5% on average. Its competing phases and elements may have used any of our builds. Put on one zero, their energies agreed within 0.13 meV per atom in nine of ten, but about one magnetic run in fifty ended in another state."}, "notes": ["A learned potential took the relaxation's first steps, and DFT finished it. No distortion of lower symmetry was looked for, except any that an order of spins or orbitals brings, so the crystal may be unstable against one.", "The values with spin–orbit coupling rest on a further run, with no atom moved. All the others leave it out.", "The hull is built from a list of measured and predicted phases of these elements, in the same method. Most of those were relaxed by a learned potential and then loosely by DFT, which in a few left the potential's cell as it was.", "In our tests the cohesive energies of 22 transition metals missed by 0.4 eV per atom on average, and a compound carries its elements' errors in proportion.", "The states at the Fermi level are averaged over about 0.1 eV.", "A label such as Sr1 counts that element's sites, in the structure's order.", "The formation energy is relative to fcc Sr (ferromagnetic in r²SCAN, unlike the real metal; the moments lower that metal by about 8 meV per Sr atom), fcc Ag and fcc Au.", "Our list of phases has no other structure of this formula, so none was compared."], "structure": {"cell": {"a": 5.41, "b": 16.252, "c": 3.842}, "sites": [["Sr", "2a", 0, 0, 0], ["Sr", "4i", 0, 0.3291, 0], ["Ag", "2c", 0.5, 0, 0.5], ["Au", "4j", 0, 0.1621, 0.5]], "relaxed_in": "r²SCAN", "before_relaxation": {"source": "a calculated one from the Alexandria database", "space_group": "Cmmm", "cell": {"a": 5.461, "b": 16.315, "c": 3.89}, "sites": [["Sr", "2a", 0, 0, 0], ["Sr", "4i", 0, 0.3293, 0], ["Ag", "2c", 0.5, 0, 0.5], ["Au", "4j", 0, 0.1625, 0.5]]}}, "values": {"formation_energy_eV_per_atom": -0.586, "energy_above_hull_meV_per_atom": 61, "cohesive_energy_eV_per_atom": 3.1, "band_gap_eV": 0.0, "states_at_fermi_level_per_eV_per_atom": 0.73, "unenhanced_sommerfeld_coefficient_mJ_per_K2_per_mol_of_atoms": 1.72, "density_g_per_cm3": 7.52, "volume_Å3_per_atom": 28.15, "magnetic_order": "none", "formation_energy_with_spin_orbit_eV_per_atom": -0.585, "band_gap_with_spin_orbit_eV": 0.0, "states_at_fermi_level_with_spin_orbit_per_eV_per_atom": 0.69, "dimensions_of_bonding": 3, "is_polar": false, "nearest_neighbours_Å": {"Sr–Au": 3.26, "Sr–Ag": 3.32}, "neighbours": {"Sr1": "4 Au at 3.26 Å, 4 Ag at 3.32 Å and 6 Sr (2 at 3.84 and 4 at 3.88 Å)", "Sr2": "6 Au at 3.32 Å, 2 Ag at 3.38 Å and 6 Sr (2 at 3.73, 2 at 3.84 and 2 at 3.88 Å)", "Ag": "8 Sr (4 at 3.32 and 4 at 3.38 Å)", "Au": "8 Sr (2 at 3.26 and 6 at 3.32 Å)"}, "shortest_distances_of_other_pairs_Å": {"Ag–Au": 3.78, "Ag–Ag": 3.84, "Au–Au": 3.84}, "lowest_mixture_of_other_formulas": [{"formula": "Sr2AgAu", "space_group": "Pmc2_1", "share_of_atoms": 0.667, "formation_energy_eV_per_atom": -0.56, "structure_is_from": "OQMD"}, {"formula": "SrAu", "space_group": "P2_1/m", "share_of_atoms": 0.333, "formation_energy_eV_per_atom": -0.822, "structure_is_from": "the Materials Project"}], "energy_above_that_mixture_meV_per_atom": 61}, "notes_on_the_results": {"notes": ["No lower state came from starting with parallel or opposed spins."]}, "run_times": {"relaxation_and_ground_state": ["The learned potential PET-MAD, first guess at the structure, which DFT may not use (6 atoms): 18 s on 4 vCPUs (Intel Xeon).", "r²SCAN single point, 9 runs (6 atoms): from 7 s (224 k-points, light settings) to 15 s (224 k-points, spin-polarised, light settings) on 4 vCPUs (AMD EPYC), summing to 98 s.", "r²SCAN single point, 3 runs (12 atoms, 120 k-points, spin-polarised, light settings): 9 to 10 s each on 16 vCPUs (AMD EPYC), summing to 28 s.", "r²SCAN relaxation (6 atoms, 240 k-points, 4 steps): 18 s on 4 vCPUs (AMD EPYC).", "r²SCAN relaxation (6 atoms, 486 k-points, 4 steps): 8 s on 16 vCPUs (AMD EPYC).", "r²SCAN single point with band energies (6 atoms, 280 k-points, bands at 220 k-points): 9 s on 16 vCPUs (AMD EPYC).", "r²SCAN single point with density of states (6 atoms, 140 k-points, 1,120-point k-mesh for the density of states): 23 s on 4 vCPUs (AMD EPYC).", "r²SCAN+SOC single point with density of states (6 atoms, 140 k-points, 1,120-point k-mesh for the density of states): 25 s on 16 vCPUs (AMD EPYC).", "Together these used 29 vCPU-minutes."]}}